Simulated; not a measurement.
{"formula": "CuF3", "space_group": "Im-3", "property": "effective masses", "method": {"name": "r²SCAN without spin–orbit coupling or phonons, as the bare bands' conductivity masses, averaged over each edge's carriers at 300 K", "program": "The DFT code and BoltzTraP2 26.3.1", "known_error": "We have no test on magnets or on bands as narrow as its electrons' and holes', whose masses depend strongly on the functional, and whose real carriers often hop as small polarons."}, "notes": ["The distance to the next band is the least at one k-point, among the states within 0.1 eV of the edge.", "Spin–orbit coupling splits a degenerate valence top, and in our tests on nine cubic crystals made the holes' density-of-states mass 1.8 times lighter.", "The moments are held in their order, which a real crystal may have lost at 300 K. Another order, even of nearly the same energy, can halve or double a heavy mass.", "The remaining notes are on the crystal's structure and ground state.", "r²SCAN can choose the wrong magnetic order, or give one to a crystal that really has none."], "caution": "Some of these results are doubtful; see the notes after them.", "structure": {"cell": {"a": 7.2}, "sites": [["Cu", "8c", 0.25, 0.25, 0.25], ["F", "24g", 0, 0.1943, 0.297]], "relaxed_in": "r²SCAN", "starting_structure": "a calculated one from the Open Quantum Materials Database"}, "values": {"electron_mass_mₑ": 4.6, "electron_density_of_states_mass_mₑ": 13, "effective_density_of_conduction_states_at_300_K_per_cm3": 1.1e+21, "distance_to_the_next_conduction_band_of_its_spin_eV": 0.0, "hole_mass_mₑ": 13, "hole_density_of_states_mass_mₑ": 23, "effective_density_of_valence_states_at_300_K_per_cm3": 2.7e+21, "distance_to_the_next_valence_band_of_its_spin_eV": 0.0}, "ground_state": {"method": "r²SCAN", "program": "dft", "energy_above_hull_meV_per_atom": 12, "magnetic_order": "antiferromagnetic"}, "notes_on_the_results": {"notes": ["Three bands of one spin meet at the valence top.", "The gap of these bands, 1.80 eV, is well under HSE06's, 3.67, but HSE06 can overstate the gaps of such compounds, so either may be the nearer.", "The magnetic cell is twice as large as the crystal's primitive cell. That folds the bands, so the next band can be the same one, brought from another wavevector.", "The remaining notes are on the crystal's structure and ground state.", "The crystal lies 12 meV per atom above another structure of this formula, one from our own calculations in space group R-3c.", "Without a U, the gap in r²SCAN of a compound with moments on an open d shell can be several times too narrow."]}, "run_times": {"this_property": ["r²SCAN single point with band energies, 10 runs (32 atoms, 5×5×5 k-mesh, spin-polarised): from 12 s (bands at 1 k-point) to 91 s (bands at 160 k-points) on 16 vCPUs (AMD EPYC), summing to 8.5 min.", "BoltzTraP2, band interpolation and Boltzmann transport (32 atoms, 48 bands, 468 irreducible k-points): 18 s on 4 vCPUs (AMD EPYC).", "Together these used 2.3 vCPU-hours."]}}